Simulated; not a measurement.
{"formula": "CaCoSnO4", "space_group": "Imma", "property": "magnetic ordering temperature, exchange couplings and magnons", "method": {"name": "r²SCAN+U (U = 2.3 eV on Co) fit to collinear orders' energies, with a classical Monte Carlo", "program": "The DFT code and UppASD 6.0.2", "known_error": "On oxides and fluorides with a U it was mostly too low, and came within a quarter of the measured ordering temperature for 7 of 9 in our first test but only 1 of 11 in a second, where it gave 0.1 to 2 times the measured one, and it was far too high for a ferromagnetic iodide."}, "notes": ["These values belong to the calculated collinear order, which may well not be the real one, and another order would have others.", "The couplings are from the energies of collinear orders, with the relaxed crystal held. 15 runs were made, in cells of up to 28 atoms. The k-meshes have 24 to 48 points.", "The model leaves out anisotropy, which can hold a collinear order against a small gain.", "The Curie–Weiss temperature is much rougher than an ordering temperature, and can have the wrong sign where couplings compete.", "A coupling's neighbours are the number of such pairs that an atom of its first site has, on average.", "With the same couplings, quantum spins S would have mean-field and Curie–Weiss temperatures (S + 1)/S times as large as these classical ones.", "With a U the couplings and magnons may still be too strong. Classical spins order too low, which can hide that in the temperature.", "The values leave out spin–orbit coupling.", "The remaining notes are on the crystal's structure and ground state.", "In our tests on oxides, the gap in r²SCAN with a U missed measured ones by 0.5 eV on average, and was about as often too wide as too narrow.", "r²SCAN+U can choose the wrong magnetic order, or give one to a crystal that really has none."], "caution": "Some of these results are doubtful; see the notes after them.", "values": {"neel_temperature_K": null, "mean_field_temperature_K": null, "curie_weiss_temperature_K": -16, "model_keeps_the_order": false, "magnon_bandwidth_meV": null, "mean_spins_with_what_they_induce_μB": {"Co": 3.0}, "chief_couplings": [{"pair": "Co–Co", "distance_Å": 3.16, "neighbours": 2, "spins": "opposed", "J_meV": -0.16}, {"pair": "Co–Co", "distance_Å": 5.59, "neighbours": 4, "spins": "parallel", "J_meV": -0.01}, {"pair": "Co–Co", "distance_Å": 6.33, "neighbours": 2, "spins": "parallel", "J_meV": -0.53}, {"pair": "Co–Co", "distance_Å": 6.33, "neighbours": 2, "spins": "parallel", "J_meV": -0.03}, {"pair": "Co–Co", "distance_Å": 6.43, "neighbours": 4, "spins": "opposed", "J_meV": -0.64}, {"pair": "Co–Co", "distance_Å": 6.43, "neighbours": 4, "spins": "opposed", "J_meV": -0.01}, {"pair": "Co–Co", "distance_Å": 7.08, "neighbours": 4, "spins": "opposed", "J_meV": -0.01}]}, "structure": {"cell": {"a": 6.32, "b": 6.333, "c": 9.224}, "sites": [["Ca", "4e", 0, 0.25, 0.6359], ["Co", "4c", 0.25, 0.25, 0.25], ["Sn", "4a", 0, 0, 0], ["O", "8h", 0, 0.0285, 0.2211], ["O", "8i", 0.2182, 0.25, 0.0076]], "relaxed_in": "r²SCAN+U (U = 2.3 eV on Co)", "starting_structure": "a calculated one from the Alexandria database"}, "ground_state": {"method": "r²SCAN+U", "program": "dft", "energy_above_hull_meV_per_atom": 57, "magnetic_order": "antiferromagnetic"}, "notes_on_the_results": {"notes": ["They are fitted to E = −Σ J e·e over pairs of unit vectors, so a positive J favours parallel spins. There are 7 couplings, out to 7.1 Å, which take in those of longer bonds. The fit misses the energies by 0.01 meV per spin, where those energies span 2.9 meV per spin.", "All of one atom's couplings add up to: Co +1.75 meV. In such a sum each counts as positive where it favours this order. In the model, parallel spins lie 2.9 meV per spin above this order, with the structure held.", "Cooled in UppASD, the model ends in a spiral or canted state, 0.88 meV per spin below this order. That gain is 50.0% of the cooled state's energy. In that state the Co–Co pairs at 6.33 Å that are parallel in this order have a mean cosine of 0.00, and the Co–Co pairs at 6.43 Å that are opposed in this order have a mean cosine of 0.00.", "In a classical Monte Carlo (UppASD) the cooled state orders at 9.7 K, against 14 K in mean field. Since that state isn't the collinear order that was calculated, neither of its temperatures is given as a value."]}, "run_times": {"this_property": ["r²SCAN+U single point, 12 runs (spin-polarised): from 20 s (14 atoms, 48 k-points) to 58 s (28 atoms, 24 k-points) on 4 vCPUs (AMD EPYC), summing to 7.7 min.", "r²SCAN+U single point, 3 runs (28 atoms, spin-polarised): from 14 s (30 k-points) to 25 s (24 k-points) on 16 vCPUs (AMD EPYC), summing to 57 s.", "UppASD, classical Heisenberg Monte Carlo temperature scan with the model's ground state (4 spins and 44 couplings per cell, supercells of some thousands of spins): 29 s on 16 vCPUs (Intel Xeon).", "Together these used 54 vCPU-minutes."]}}